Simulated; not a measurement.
{"formula": "RbBH4", "space_group": "F-43m", "property": "relaxed structure and ground state", "method": {"name": "BLYP", "program": "dft", "in_general": "The crystal is relaxed with density functional theory in a plane-wave PAW code, using BLYP, a GGA functional, with spin. DFT starts from a learned potential's guess (PET-MAD or PET-OMat) where that lies near the starting structure, and from the starting structure too where the guess goes far. A few collinear magnetic orders are tried wherever a moment survives, and the relaxation keeps the starting symmetry unless such an order lowers it. All this is at 0 K, for perfectly ordered crystals, without zero-point energy, spin–orbit coupling, a Hubbard U or long-range dispersion forces.", "caveats": ["At room temperature it is cubic, with its BH₄ ions oriented at random. This is an ordered cubic model, in which they all have the same orientation."]}, "values": {"volume_Å3_per_atom": 15.34, "density_g_per_cm3": 1.81, "formation_energy_eV_per_atom": -0.448, "band_gap_eV": 6.05, "least_direct_gap_eV": 6.05, "magnetic_order": "none"}, "structure": {"cell": {"a": 7.166}, "sites": [["Rb", "4a", 0, 0, 0], ["B", "4b", 0.5, 0.5, 0.5], ["H", "16e", 0.4012, 0.4012, 0.4012]], "relaxed_in": "BLYP", "starting_structure": "a calculated one from the Materials Project", "before_relaxation": {"space_group": "F-43m", "cell": {"a": 6.906}, "sites": [["Rb", "4a", 0, 0, 0], ["B", "4b", 0.5, 0.5, 0.5], ["H", "16e", 0.3976, 0.3976, 0.3976]]}}, "notes_on_the_results": {"notes": ["Relaxed RbBH₄: space group F-43m, 6 atoms in the primitive cell, 15.34 Å³ per atom, 1.81 g/cm³", "Neighbours: Rb has 12 H at 3.04 Å. B has 4 H at 1.23 Å. H has 1 B at 1.23 Å and 3 Rb at 3.04 Å.", "Formation energy: −0.448 eV per atom, from bcc Rb (space group Im-3m), α-rhombohedral B (space group R-3m) and H₂ molecules.", "Magnetism: no moments survive from a start with parallel spins.", "Band gap (BLYP): 6.05 eV, direct, at Γ."]}, "run_times": {"this_calculation": ["The learned potential PET-MAD, first guess at the structure, which DFT may not use (6 atoms): 17 s on 4 vCPUs (Intel Xeon).", "BLYP single point (6 atoms, 5×5×5 k-mesh, spin-polarised): 4 s on 4 vCPUs (Intel Xeon).", "BLYP relaxation, 3 runs (6 atoms): from 4 s (5×5×5 k-mesh, 6 steps) to 8 s (5×5×5 k-mesh, 4 steps) on 4 vCPUs (Intel Xeon), summing to 17 s.", "BLYP single point with band energies, 2 runs (6 atoms, 5×5×5 k-mesh): 4 s (bands at 29 k-points) and 4 s (bands at 2 k-points) on 4 vCPUs (Intel Xeon).", "Together these used 3.1 vCPU-minutes."]}}